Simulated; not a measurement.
{"formula": "Tl4Pu3TiS8", "space_group": "R-3m", "property": "effective masses", "method": {"name": "r²SCAN+rVV10 without spin–orbit coupling or phonons, as the bare bands' conductivity masses, averaged over each edge's carriers at 300 K", "program": "The DFT code and BoltzTraP2 26.3.1"}, "notes": ["A carrier's mass is the harmonic mean over directions.", "The distance to the next band is the least at one k-point, among the states within 0.1 eV of the edge.", "A density-of-states mass is that of one band with both spins which would hold as many carriers.", "The moments are held in their order, which a real crystal may have lost at 300 K. Another order, even of nearly the same energy, can halve or double a heavy mass.", "The calculated cell is nearly 4 copies of a smaller one. That folds the bands, so the next band can be the same one, brought from another wavevector.", "In reality an actinide's 5f bands are much changed by spin–orbit coupling and by correlation, which are left out, so the figures for any edge that is made of them are only a rough guide.", "The remaining notes are on the crystal's structure and ground state.", "A partly filled 5f shell has several states in r²SCAN, and a calculation can end in one that is up to 0.1 eV per atom above the lowest, with another gap and another ranking of the magnetic orders.", "r²SCAN puts the filled 5f levels of plutonium too high and the empty ones too low, so the real gap may be much wider than r²SCAN's.", "r²SCAN+rVV10 can choose the wrong magnetic order, or give one to a crystal that really has none."], "caution": "Some of these results are doubtful; see the notes after them.", "values": {"electron_mass_mₑ": 9.5, "electron_masses_by_direction_mₑ": {"in the ab plane": 9.5, "along c": 9.5}, "electron_density_of_states_mass_mₑ": 9.6, "effective_density_of_conduction_states_at_300_K_per_cm3": 7.5e+20, "distance_to_the_next_conduction_band_of_its_spin_eV": 0.0, "distance_to_the_conduction_bottom_of_the_other_spin_eV": 0.37, "hole_mass_mₑ": 8.9, "hole_masses_by_direction_mₑ": {"in the ab plane": 7.3, "along c": 16}, "hole_density_of_states_mass_mₑ": 8.8, "effective_density_of_valence_states_at_300_K_per_cm3": 6.6e+20, "distance_to_the_next_valence_band_of_its_spin_eV": 0.0, "distance_to_the_valence_top_of_the_other_spin_eV": 0.97}, "structure": {"cell": {"a": 7.956, "c": 22.231}, "sites": [["Tl", "3a", 0, 0, 0], ["Tl", "9e", 0.5, 0, 0], ["Pu", "9d", 0.5, 0, 0.5], ["Ti", "3b", 0, 0, 0.5], ["S", "6c", 0, 0, 0.2357], ["S", "18h", 0.1549, 0.8451, 0.5646]], "relaxed_in": "r²SCAN+rVV10", "starting_structure": "a calculated one from the Alexandria database"}, "ground_state": {"method": "r²SCAN+rVV10", "program": "dft", "energy_above_hull_meV_per_atom": 38, "magnetic_order": "ferromagnetic", "kind_of_order_is_decided_in_this_method": false}, "notes_on_the_results": {"notes": ["The gap of these bands, 0.38 eV, is well under HSE06's, 1.82, so their edges may be other states than the real ones, or have other shapes.", "The real crystal may be a metal, without these band edges.", "The remaining notes are on the crystal's structure and ground state.", "The ground state's moments on plutonium are the spins alone, without the orbital moments that spin–orbit coupling brings. The real moments on plutonium, and their order, may be quite different, or they may vanish.", "The magnetic order is undecided, since the lowest states are too close to rank with confidence."], "on_the_method": {"known_error": "We have no test on magnets or on bands as narrow as its electrons' and holes', whose masses depend strongly on the functional, and whose real carriers often hop as small polarons."}}, "run_times": {"this_property": ["r²SCAN+rVV10 single point with band energies, 6 runs (16 atoms, 784 k-points, spin-polarised): from 2.0 min (bands at 1 k-point) to 4.8 min (bands at 320 k-points) on 32 vCPUs (Intel Xeon), summing to 19 min.", "BoltzTraP2, band interpolation and Boltzmann transport (16 atoms, 16 bands, 113 irreducible k-points): 5 s on 4 vCPUs (AMD EPYC).", "Together these used 10 vCPU-hours."]}}